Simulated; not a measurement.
{"formula": "WSe2", "space_group": "P-6m2", "property": "Seebeck coefficient against doping and temperature", "of": {"carriers": "electrons"}, "method": {"name": "Boltzmann equation at a constant relaxation time, on r²SCAN's bands with spin–orbit coupling and without rVV10", "program": "The DFT code and BoltzTraP2 26.3.1", "known_error": "In our only tests with gaps over 1 eV in r²SCAN, on three oxides and TiCoSb, whose gaps reach 2.2 eV, it fell short of all 14 measured coefficients, typically by a third. Our checks add no k-points between the lines that a note describes, so a value can occasionally be off by several times what they show, above all where many bands cross near an edge, as in a supercell."}, "notes": ["Each mass is that of one parabolic band with as many electrons and the same conductivity or Seebeck coefficient. Those are of the electrons alone, and count the undoped crystal's own among them.", "The values without an axis are for grains of all orientations side by side.", "While one sign of carrier conducts, the coefficient depends on how the relaxation time changes with energy, and not on its length. The second set of values has scattering in proportion to the density of states, which in doped crystals missed measurements by more, nearly always falling short, and sometimes had the wrong sign.", "Doping only moves the Fermi level in the static crystal's bands, which is crude at 10²¹ per cm³. Phonon drag and polarons are left out, and whether the crystal can be so doped or so heated isn't calculated.", "The remaining notes are on the crystal's structure and ground state.", "The gap in r²SCAN+rVV10 is typically 20 to 30% too narrow, by our tests.", "With spin–orbit coupling a gap in r²SCAN+rVV10 is usually too narrow, so it needn't be nearer the real one than the gap without."], "caution": "Some of these results are doubtful; see the notes after them.", "values": {"net_doping_per_cm3": [1e+18, 1e+19, 1e+20, 1e+21], "seebeck_coefficient_microvolt_per_K": {"300 K": [-518, -323, -156, -71], "600 K": [-653, -456, -270, -126], "900 K": [-677, -530, -337, -165]}, "seebeck_coefficient_with_scattering_by_density_of_states_microvolt_per_K": {"300 K": [-450, -254, -79, -28], "600 K": [-552, -355, -169, -54], "900 K": [-541, -426, -235, -86]}, "seebeck_coefficient_by_axis_microvolt_per_K": {"a": {"300 K": [-528, -334, -167, -72], "600 K": [-664, -466, -279, -128], "900 K": [-679, -536, -342, -167]}, "c": {"300 K": [-493, -296, -123, null], "600 K": [-617, -420, -237, null], "900 K": [null, null, null, null]}}, "conductivity_over_relaxation_time_1e18_per_ohm_m_s": {"300 K": [0.047, 0.47, 4.3, 35], "600 K": [0.039, 0.39, 3.8, 33], "900 K": [0.036, 0.34, 3.4, 30]}, "conductivity_over_relaxation_time_by_axis_1e18_per_ohm_m_s": {"a": {"300 K": [0.05, 0.5, 4.8, 43], "600 K": [0.046, 0.46, 4.5, 41], "900 K": [0.044, 0.41, 4.1, 38]}, "c": {"300 K": [0.042, 0.41, 3.3, null], "600 K": [0.027, 0.27, 2.4, null], "900 K": [null, null, null, null]}}, "undoped_seebeck_coefficient_microvolt_per_K": {"600 K": null, "900 K": null}, "undoped_seebeck_coefficient_with_scattering_by_density_of_states_microvolt_per_K": {"600 K": 144, "900 K": 180}, "undoped_seebeck_coefficient_by_axis_microvolt_per_K": {"a": {"600 K": null, "900 K": null}, "c": {"600 K": -417, "900 K": null}}, "undoped_conductivity_over_relaxation_time_1e18_per_ohm_m_s": {"600 K": 0.00018, "900 K": 0.012}, "undoped_conductivity_over_relaxation_time_by_axis_1e18_per_ohm_m_s": {"a": {"600 K": 0.00022, "900 K": 0.015}, "c": {"600 K": 0.0001, "900 K": null}}, "undoped_carriers_of_each_sign_per_cm3": {"600 K": 2500000000000000.0, "900 K": 1.9e+17}, "fermi_level_above_the_conduction_band_bottom_eV": {"300 K": [-0.09, -0.03, 0.05, 0.2], "600 K": [-0.25, -0.13, 0.0, 0.18], "900 K": [-0.44, -0.26, -0.08, 0.14]}, "conductivity_mass_in_electron_masses": {"300 K": [0.59, 0.6, 0.65, 0.81], "600 K": [0.72, 0.72, 0.74, 0.86], "900 K": [0.82, 0.82, 0.84, 0.94]}, "seebeck_mass_in_electron_masses": {"300 K": [1.2, 1.2, 1.4, 2.4], "600 K": [1.7, 1.7, 1.9, 2.4], "900 K": [2.1, 2.1, 2.1, 2.3]}, "highest_power_factor_over_relaxation_time_1e10_W_per_m_K2_s": {"300 K": 17, "600 K": 52, "900 K": 82}, "doping_at_that_power_factor_per_cm3": {"300 K": 9e+20, "600 K": 1e+21, "900 K": 1e+21}, "seebeck_coefficient_at_that_power_factor_microvolt_per_K": {"300 K": -75, "600 K": -126, "900 K": -165}, "with_a_coefficient_of_at_least_100_microvolt_per_K": {"highest_power_factor_over_relaxation_time_1e10_W_per_m_K2_s": {"300 K": 15}, "doping_at_that_power_factor_per_cm3": {"300 K": 4e+20}, "seebeck_coefficient_at_that_power_factor_microvolt_per_K": {"300 K": -101}}, "gap_of_these_bands_eV": 1.08}, "structure": {"cell": {"a": 3.303, "c": 26.503}, "sites": [["W", "1a", 0, 0, 0], ["W", "1d", "1/3", "2/3", 0.5], ["W", "2g", 0, 0, 0.2517], ["Se", "2g", 0, 0, 0.4372], ["Se", "2h", "1/3", "2/3", 0.0628], ["Se", "2i", "2/3", "1/3", 0.1889], ["Se", "2i", "2/3", "1/3", 0.3145]], "relaxed_in": "r²SCAN+rVV10", "starting_structure": "a calculated one from the Open Quantum Materials Database"}, "ground_state": {"method": "r²SCAN+rVV10", "program": "dft", "energy_above_hull_meV_per_atom": 5, "magnetic_order": "none"}, "notes_on_the_results": {"notes": ["The undoped crystal's own electrons and holes change the coefficient by 10 μV/K or more up to 10¹⁸ per cm³ at 900 K, and the second set's often at heavier doping and lower temperature too. Those values hang on the gap, and on giving electrons and holes the same relaxation time. r²SCAN usually makes a gap too narrow. HSE06 gives these bands a gap of 1.42 eV.", "The bands have a gap of 1.08 eV, against a gap of 1.20 eV without spin–orbit coupling.", "The sums count the calculated bands' states within 1.2 eV of the band edges, with BoltzTraP2's limit on the Fermi function's argument (fd._FD_XMAX) set to 60. For the second set, our script finds the mean squared velocity at each energy in bins of 0.005 meV, on up to eight randomly shifted k-meshes.", "BoltzTraP2 interpolated the bands from 209 k-points that symmetry leaves distinct, and misses further points near the edges by about 2 meV. The crystal's lattice planes lie up to 26.5 Å apart, so each k-point near a band edge was put on a line of 16 across the zone, at right angles to those planes. As a check, the sums were repeated with lines of half as many, and with a Fourier series that is smoother from one line to the next, each time with other random shifts. That changes the given tables of Seebeck coefficients and conductivities by 5% or less, with a coefficient's size taken as at least 86 μV/K and at most 500. Any that it changes by over 5%, or doesn't give, is null, as is an axis's coefficient wherever its conductivity is. So is any mass or power factor that rests on one, or itself changes by over 10%, or whose best doping isn't settled.", "The undoped values hang on the gap, and the coefficient above all on the assumption that electrons and holes have the same relaxation time. At 600 K they hold only for a perfect crystal, since a real one's defects can outnumber so few carriers. At 300 K so few carriers cross the gap that they aren't given.", "The highest power factor is sought among the dopings of 10¹⁷ to 10²¹ per cm³ that give the coefficient the carriers' own sign, and leave the Fermi level within 0.5 eV of the gap. At 600 and 900 K it is still rising at one of those limits. At 300 K its coefficient is under 100 μV/K in size, so the carriers' own conduction of heat would leave a poor thermoelectric.", "The remaining notes are on the crystal's structure and ground state.", "The crystal lies 5 meV per atom above another structure of this formula, a measured one (COD 9012193) in space group P6_3/mmc."]}, "run_times": {"this_property": ["r²SCAN single point, 2 runs (12 atoms): 8 s (49 k-points) and 29 s (242 k-points) on 4 vCPUs (AMD EPYC).", "r²SCAN single point with band energies, 2 runs (12 atoms, 49 k-points): 18 s (bands at 18 k-points) and 31 s (bands at 47 k-points) on 4 vCPUs (AMD EPYC).", "r²SCAN+SOC single point with band energies, 2 runs (12 atoms, 49 k-points): 13 s (bands at 32 k-points) and 41 s (bands at 61 k-points) on 16 vCPUs (AMD EPYC).", "r²SCAN+SOC single point with band energies (12 atoms, 49 k-points, bands at 3 k-points): 65 s on 4 vCPUs (Intel Xeon).", "r²SCAN+SOC single point with band energies (12 atoms, 49 k-points, bands at 159 k-points): 2.2 min on 16 vCPUs (Intel Xeon).", "BoltzTraP2, band interpolation and Boltzmann transport, 3 runs (12 atoms, 26 bands): from 50 s (117 irreducible k-points) to 2.2 min (209 irreducible k-points) on 4 vCPUs (AMD EPYC), summing to 4.6 min.", "Together these used 78 vCPU-minutes."]}}